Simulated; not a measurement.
{"material": "amorphous SiO₂/largely crystalline HfO₂ with an oxide layer of 50% Dy and 50% Sr", "family": "dipole layers between amorphous silica and largely crystalline hafnia", "design": {"dopant": "Dy", "codopant": "Sr", "share": 50}, "added_cations_1e14_per_cm2": {"Dy": 3.63, "Sr": 3.63}, "method": "Learned potentials made this structure. NEP89 quenched the two films, and PET-MAD relaxed them, and then, with every mass set to 25 u, melted the middle of the stack at 5000 K, held it at 3200 K for 4.5 ps, cooled it to 1400 K in 9 ps and then to 100 K, and relaxed it. r²SCAN in our DFT code at 500 eV (PAW, Γ point, dipole correction) then relaxed it for up to 12 steps, towards 0.12 eV/Å. Atoms tagged 0 stayed where the potentials put them, and those tagged 2 moved as one body. The undoped stacks' and crystalline oxides' values were calculated beforehand in our DFT code, with the same PAW files. A threshold shift is the vacuum step of a blank, which is the same stack with a layer of HfO₂, less this stack's. The learned potential is poor for open 4f shells, so it melted Y in place of Dy, and only the DFT relaxation tells the two apart. There Dy is trivalent, with its 4f electrons held in the core, so their levels are left out of the gap.", "check_against_measurements": "This method missed its check: for six elements, differences between mean shifts were 0.32 V off, where 0.25 was allowed and predicting no change gives 0.44. That supports a large change's direction, and not its size. The other quantities are unchecked. Measured with Dy alone, in other stacks: about −0.25 V from a 1 nm cap, of which an unknown share reached the interface (Van Elshocht et al., Journal of Vacuum Science and Technology B 27, 209, 2009). Measured with Sr alone, in other stacks: the most negative of five caps of unknown dose (Kirsch et al., Applied Physics Letters, 2008), whose shifts were 0.25 to 0.6 V in size (Sivasubramani et al., VLSI Symposium 2007).", "limits": "There is no silicon channel, gate metal or fixed charge, and the layer was put at the interface by hand. The potentials have no explicit long-range electrostatics. PET-MAD's energies favour large dipoles more than r²SCAN's do, so it probably exaggerates differences between layers. The slab's free faces can set its gap. The melt's height is fixed by an assumed volume for each oxide, which the added thickness mostly repeats.", "note": "This is one small glass. Its step scatters from glass to glass by 0.6 to 1.2 V, depending on the layer, so only the mean of many is a prediction. A state's shares are as our DFT code divides it among the atoms, and another division would give other shares.", "caution": "Some of these results are doubtful; see the notes after them.", "zero_of_the_shifts": "The blank only adds HfO₂ to HfO₂, which should shift nothing, yet its vacuum step lies 0.26 ± 0.05 V from that of the stack with no layer, for an unknown cause. So the zero of these shifts is unsure by about that much, and those from the blank were mostly more negative than the measured ones.", "threshold_shift_of_all_cells_V": {"mean": -0.905, "standard_error": 0.085, "cells": 127, "mean_from_the_stack_with_no_layer": -0.65}, "r2SCAN": {"vacuum_step_hafnia_less_silica_eV": 0.47, "slab_gap_eV": 3.215, "highest_filled_state_shares": {"Si": 0.0, "O": 0.95, "Hf": 0.04, "Dy": 0.0, "Sr": 0.01}, "lowest_empty_state_shares": {"Si": 0.21, "O": 0.69, "Hf": 0.01, "Dy": 0.04, "Sr": 0.04}, "threshold_shift_V": -1.996, "largest_force_left_eV_per_angstrom": 0.056, "dopants": {"Dy": {"effective_coordination_number": 5.05, "oxygen_bond_angstrom": 2.249, "share_of_its_oxygens_on_Si": 0.75, "share_of_its_oxygens_on_Hf": 0.25}, "Sr": {"effective_coordination_number": 5.88, "oxygen_bond_angstrom": 2.57, "share_of_its_oxygens_on_Si": 0.68, "share_of_its_oxygens_on_Hf": 0.52}}, "Si_O_Si_bridges": 38, "oxygens_on_one_Si": 20, "O_O_bonds": 0}, "structure_from_the_learned_potentials": {"cell_angstrom": [10.5, 10.5, 29.0], "elements": "Si Si O O Si O Si O Si Si O O O O O O Si O O Si O O Si O O O O O Si O O O O Si O O Si Si O O Si O Si Si O O Si Si O O O O O O Si O O O O O O O Si O O Si O Si Si O O Si O O O Hf Hf O Hf Hf O Hf Hf O O O O O O Hf O O O O O O O O O Hf Hf O O O Hf Hf O O O Hf O O O O Hf O Hf O O Hf Hf O Hf Hf Hf Hf O O O O O Hf O Hf O O O O O Hf O O O Hf Dy O Dy O O Dy Sr O O O O O O Sr Dy Sr Sr O", "tags": "101011110001111000100001101100000001100111100011101010011100011000010001112212221112122122111221222121121112122221211122121121211122221121211122111111111111111111", "positions_angstrom": [[9.788, 3.408, 13.715], [3.743, 7.962, 6.155], [2.96, 1.87, 15.25], [6.683, 7.696, 8.05], [10.423, 7.219, 13.596], [1.241, 7.749, 9.533], [6.244, 8.508, 14.918], [2.705, 5.593, 9.207], [7.82, 4.75, 7.208], [2.595, 2.684, 7.484], [5.491, 1.182, 6.321], [4.509, 0.542, 13.29], [6.728, 5.069, 12.337], [4.875, 9.044, 15.705], [4.431, 1.12, 10.616], [7.615, 5.301, 8.726], [2.109, 6.927, 8.464], [10.08, 1.79, 8.32], [6.147, 6.696, 10.516], [6.416, 6.373, 8.934], [4.412, 10.348, 8.283], [3.906, 3.559, 7.803], [4.159, 0.345, 6.747], [9.448, 1.858, 14.016], [7.186, 9.821, 15.289], [9.396, 4.462, 7.044], [6.22, 2.27, 12.282], [6.31, 9.792, 10.219], [6.806, 7.455, 6.438], [1.114, 6.364, 7.332], [6.284, 1.548, 8.818], [2.072, 2.208, 8.92], [2.573, 7.153, 5.303], [4.028, 4.717, 8.924], [5.128, 5.672, 8.271], [0.765, 3.858, 14.013], [0.019, 8.822, 9.324], [6.64, 1.864, 7.252], [7.368, 5.939, 6.182], [8.543, 4.385, 14.391], [1.053, 10.047, 18.77], [1.526, 9.363, 17.372], [3.049, 1.304, 13.773], [9.496, 8.738, 6.51], [3.752, 9.564, 5.855], [1.523, 3.654, 6.811], [4.737, 1.721, 12.09], [0.767, 1.289, 9.352], [4.764, 4.416, 10.412], [0.493, 5.216, 5.115], [9.144, 3.867, 12.181], [6.892, 3.44, 6.975], [3.514, 9.449, 19.6], [9.544, 8.254, 8.071], [1.056, 6.641, 5.74], [9.628, 9.044, 10.632], [0.893, 10.196, 9.014], [0.172, 1.509, 10.819], [3.296, 7.754, 7.719], [2.926, 1.389, 6.594], [8.011, 1.134, 6.855], [5.074, 4.513, 17.735], [5.371, 5.537, 11.509], [10.473, 7.84, 5.558], [5.292, 7.533, 5.822], [9.605, 1.288, 6.826], [10.063, 10.273, 6.445], [5.352, 0.335, 9.517], [0.107, 3.94, 6.107], [7.954, 8.522, 5.968], [10.096, 2.412, 5.718], [8.233, 5.076, 12.901], [4.409, 1.252, 17.82], [9.942, 7.781, 17.598], [1.84, 3.946, 22.068], [8.56, 0.445, 23.45], [4.109, 3.049, 16.53], [4.558, 7.45, 21.875], [3.313, 0.447, 23.46], [5.974, 2.196, 22.349], [3.43, 5.627, 19.878], [1.389, 7.454, 16.736], [4.174, 7.637, 19.603], [9.811, 3.949, 21.864], [1.922, 0.869, 19.056], [9.81, 0.448, 21.868], [4.609, 2.2, 23.826], [7.109, 0.115, 18.195], [4.559, 0.451, 21.872], [0.727, 5.697, 22.35], [10.056, 0.256, 18.523], [2.381, 3.65, 17.306], [8.33, 2.221, 20.007], [9.808, 7.448, 21.865], [1.839, 7.449, 22.07], [3.31, 7.256, 17.746], [9.857, 2.2, 23.824], [7.417, 9.198, 23.874], [7.417, 5.693, 23.879], [5.755, 0.142, 16.816], [5.974, 9.197, 22.352], [1.057, 5.988, 17.987], [5.786, 7.3, 18.204], [2.167, 2.197, 23.885], [10.199, 7.301, 19.468], [8.428, 0.295, 19.626], [0.572, 3.05, 19.706], [2.168, 9.198, 23.884], [0.835, 8.993, 20.031], [3.312, 7.447, 23.462], [7.089, 0.447, 22.058], [4.559, 3.954, 21.874], [1.839, 0.447, 22.072], [5.891, 8.859, 20.304], [0.726, 2.197, 22.353], [6.125, 8.431, 13.3], [7.12, 7.388, 19.71], [6.02, 5.75, 20.319], [9.858, 9.193, 23.824], [8.563, 7.443, 23.451], [9.287, 3.889, 19.652], [7.416, 2.194, 23.873], [3.827, 0.951, 19.748], [4.649, 6.355, 16.538], [0.726, 9.196, 22.353], [1.898, 4.491, 19.153], [7.089, 3.947, 22.059], [9.362, 3.795, 17.699], [4.24, 4.643, 15.3], [8.61, 8.712, 19.881], [7.086, 7.445, 22.066], [3.312, 3.947, 23.461], [9.858, 5.694, 23.821], [8.562, 3.944, 23.449], [0.531, 5.623, 20.321], [1.928, 0.234, 13.371], [4.609, 5.698, 23.836], [5.589, 2.193, 20.244], [2.166, 5.698, 23.881], [4.928, 4.062, 19.765], [8.98, 6.515, 12.861], [8.578, 5.973, 19.338], [4.611, 9.2, 23.83], [5.972, 5.695, 22.357], [7.222, 1.196, 14.041], [1.327, 6.823, 12.898], [7.591, 8.76, 11.645], [3.249, 2.984, 19.714], [5.883, 1.8, 15.735], [10.357, 0.119, 12.552], [8.145, 2.109, 10.617], [8.135, 0.232, 12.293], [3.413, 2.559, 12.677], [0.075, 6.772, 15.159], [6.425, 7.001, 15.55], [9.98, 8.752, 13.446], [4.207, 6.06, 12.446], [0.525, 2.13, 17.137], [2.579, 5.174, 13.835], [8.744, 5.849, 16.6], [3.464, 8.476, 13.369], [2.947, 6.895, 15.271]]}, "structure_after_r2SCAN": {"cell_angstrom": [10.5, 10.5, 29.0], "elements": "Si Si O O Si O Si O Si Si O O O O O O Si O O Si O O Si O O O O O Si O O O O Si O O Si Si O O Si O Si Si O O Si Si O O O O O O Si O O O O O O O Si O O Si O Si Si O O Si O O O Hf Hf O Hf Hf O Hf Hf O O O O O O Hf O O O O O O O O O Hf Hf O O O Hf Hf O O O Hf O O O O Hf O Hf O O Hf Hf O Hf Hf Hf Hf O O O O O Hf O Hf O O O O O Hf O O O Hf Dy O Dy O O Dy Sr O O O O O O Sr Dy Sr Sr O", "tags": "101011110001111000100001101100000001100111100011101010011100011000010001112212221112122122111221222121121112122221211122121121211122221121211122111111111111111111", "positions_angstrom": [[9.733, 3.277, 13.561], [3.743, 7.962, 6.155], [2.74, 1.678, 15.091], [6.683, 7.696, 8.05], [10.288, 7.085, 13.346], [1.248, 7.765, 9.518], [6.143, 8.36, 14.759], [2.706, 5.597, 9.197], [7.82, 4.75, 7.208], [2.595, 2.684, 7.484], [5.491, 1.182, 6.321], [4.43, 0.412, 13.208], [6.627, 4.926, 12.273], [4.73, 8.851, 15.486], [4.423, 1.037, 10.577], [7.615, 5.301, 8.726], [2.109, 6.927, 8.464], [10.08, 1.79, 8.32], [6.131, 6.666, 10.508], [6.416, 6.373, 8.934], [4.412, 10.348, 8.283], [3.906, 3.559, 7.803], [4.159, 0.345, 6.747], [9.438, 1.739, 13.955], [7.046, 9.697, 15.139], [9.396, 4.462, 7.044], [6.182, 2.158, 12.269], [6.393, 9.78, 10.167], [6.806, 7.455, 6.438], [1.114, 6.364, 7.332], [6.284, 1.548, 8.818], [2.072, 2.208, 8.92], [2.573, 7.153, 5.303], [4.028, 4.717, 8.924], [5.128, 5.672, 8.271], [0.703, 3.764, 13.76], [0.043, 8.849, 9.29], [6.64, 1.864, 7.252], [7.368, 5.939, 6.182], [8.486, 4.252, 14.223], [0.794, 9.838, 18.502], [1.318, 9.207, 17.09], [2.941, 1.141, 13.625], [9.496, 8.738, 6.51], [3.752, 9.564, 5.855], [1.523, 3.654, 6.811], [4.702, 1.614, 12.063], [0.776, 1.277, 9.344], [4.748, 4.363, 10.374], [0.493, 5.216, 5.115], [9.04, 3.677, 12.026], [6.892, 3.44, 6.975], [3.261, 9.23, 19.318], [9.544, 8.254, 8.071], [1.056, 6.641, 5.74], [9.65, 9.123, 10.572], [0.929, 10.2, 8.933], [0.171, 1.437, 10.806], [3.296, 7.754, 7.719], [2.926, 1.389, 6.594], [8.011, 1.134, 6.855], [4.868, 4.338, 17.499], [5.328, 5.496, 11.461], [10.473, 7.84, 5.558], [5.292, 7.533, 5.822], [9.605, 1.288, 6.826], [10.063, 10.273, 6.445], [5.384, 0.295, 9.503], [0.107, 3.94, 6.107], [7.954, 8.522, 5.968], [10.096, 2.412, 5.718], [8.157, 4.908, 12.732], [4.133, 1.053, 17.563], [9.758, 7.641, 17.31], [1.558, 3.706, 21.786], [8.277, 0.205, 23.168], [3.904, 2.902, 16.32], [4.276, 7.211, 21.593], [3.03, 0.207, 23.178], [5.691, 1.957, 22.068], [3.181, 5.417, 19.627], [1.202, 7.285, 16.492], [3.931, 7.425, 19.36], [9.528, 3.71, 21.582], [1.652, 0.657, 18.827], [9.527, 0.208, 21.586], [4.326, 1.961, 23.544], [6.839, -0.076, 18.009], [4.276, 0.211, 21.59], [0.444, 5.457, 22.068], [9.797, 0.042, 18.272], [2.157, 3.517, 17.022], [8.088, 2.018, 19.73], [9.525, 7.209, 21.583], [1.557, 7.209, 21.788], [3.079, 7.018, 17.496], [9.575, 1.96, 23.542], [7.135, 8.958, 23.592], [7.134, 5.453, 23.597], [5.521, -0.014, 16.622], [5.691, 8.957, 22.07], [0.779, 5.808, 17.723], [5.545, 7.1, 17.956], [1.884, 1.958, 23.603], [9.964, 7.084, 19.175], [8.196, 0.084, 19.423], [0.31, 2.854, 19.343], [1.885, 8.958, 23.602], [0.591, 8.761, 19.742], [3.029, 7.208, 23.18], [6.806, 0.207, 21.776], [4.276, 3.715, 21.592], [1.556, 0.208, 21.79], [5.638, 8.635, 20.03], [0.444, 1.957, 22.071], [6.063, 8.294, 13.139], [6.881, 7.161, 19.473], [5.776, 5.513, 20.039], [9.576, 8.954, 23.542], [8.28, 7.204, 23.169], [9.032, 3.682, 19.333], [7.133, 1.955, 23.591], [3.554, 0.734, 19.495], [4.483, 6.19, 16.316], [0.443, 8.957, 22.071], [1.655, 4.306, 18.881], [6.807, 3.708, 21.778], [9.065, 3.552, 17.381], [4.073, 4.478, 15.057], [8.37, 8.481, 19.586], [6.803, 7.205, 21.784], [3.029, 3.707, 23.179], [9.575, 5.455, 23.539], [8.279, 3.705, 23.167], [0.247, 5.378, 20.036], [1.879, 0.03, 13.174], [4.326, 5.458, 23.554], [5.323, 1.962, 19.963], [1.883, 5.458, 23.599], [4.673, 3.837, 19.515], [8.901, 6.333, 12.579], [8.335, 5.769, 18.996], [4.328, 8.96, 23.548], [5.689, 5.455, 22.075], [7.19, 1.129, 14.028], [1.206, 6.793, 12.643], [7.64, 8.655, 11.664], [2.99, 2.778, 19.409], [5.704, 1.671, 15.577], [10.298, -0.002, 12.496], [8.102, 1.87, 10.58], [8.083, 0.146, 12.277], [3.336, 2.421, 12.573], [-0.069, 6.606, 14.886], [6.32, 6.843, 15.356], [9.688, 8.581, 13.221], [4.125, 6.032, 12.323], [0.325, 1.924, 16.907], [2.468, 5.097, 13.621], [8.567, 5.689, 16.375], [3.393, 8.366, 13.21], [2.8, 6.762, 15.024]]}, "notes_on_the_results": {"known_limit": "Where our DFT code holds a lanthanide's 4f shell in the core, it uses pslibrary's PAW files with an added f projector. That projector was set by agreement with VASP, so a repeat in VASP isn't wholly independent. "}, "run_times": ["melt and quench of 2 cells with the learned potential PET-MAD, 64 runs (162 atoms): 2,756 to 5,917 s each on 4 vCPUs (AMD EPYC, Intel Xeon).", "r²SCAN relaxation in our DFT code, 128 runs (162 atoms): 117 to 657 s each on 16 vCPUs (AMD EPYC, Intel Xeon).", "HSE06 single point in our DFT code, 3 runs (162 atoms): 577 to 1,061 s each on 16 vCPUs (AMD EPYC, Intel Xeon)."]}